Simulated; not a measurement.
{"material": "amorphous Al₀.₅Y₀.₅O₁.₀₉N₀.₂₇ on GaN", "family": "amorphous insulators on GaN and silicon carbide", "design": {"channel": "GaN", "host": "Y", "guest": "Al", "share": 0.5, "nitrogen": 0.2}, "what": "one periodic stack of amorphous Al₀.₅Y₀.₅O₁.₀₉N₀.₂₇ and GaN(0001), with two interfaces", "formula": "Al25Ga120Y25H18N136O60", "method": "Quenched from the melt with the learned potential PET-MAD, and partly relaxed in r²SCAN with the channel's inner planes held. The barriers use this stack's line-up, HSE06 edges for the channel, and dielectric-dependent PBE0 edges for the vibrating glass. The channel is two mirrored halves, whose backs are capped with hydrogen and face each other across a gap.", "check_against_measurements": {"summary": "Barriers for holes were compared with 18 photoemission values from three groups, mostly of simple oxides on GaN. A change of insulator within one group's values was 0.63 eV off, against 1.03 eV for predicting no change, but among the metal oxides alone it was hardly better than predicting no change. Barriers for electrons failed the same check (1.6 eV off, no better than no change), and oxynitrides, the interface's own dipole and the other properties are unchecked.", "properties": {"barrier for holes": {"bar": "missed, with an error in a change of 0.63 eV, where 0.5 was allowed and predicting no change gives 1.03", "least_change_taken_as_resolved": "0.65 eV"}}, "failed": {"barrier for electrons": "an error in a change of 1.63 eV, against a bar of 0.50 and 1.60 for predicting no change"}}, "known_limit": "Against 12 measured cases on GaN and SiC, ten of this method's conduction edges were within about 0.8 eV, as often high as low. MgO's was about 3 eV too low, and that of an oxide of Al and Ti 1.5 eV too high. So a change in the barrier for electrons between insulators was no better than predicting none.", "caveats": ["By our own rule, a cell is partly crystallised if its cations' strongest Bragg peak is over half a perfect crystal's. Glassy ones have 0.15 to 0.4 of it, and some lie between.", "The hybrid's gaps of these glasses can miss those of real films by about 2 eV either way. Silica's is 9.9 eV against a measured 8.9 (Afanas'ev and Stesmans, 2000), and MgO's barriers on GaN are 2.3 eV for holes and 0.1 for electrons, against a measured 1.2 and 2.8 (Supardan and colleagues, 2019)."], "against_photoemission": "This very pair wasn't compared. In the check's Al₂O₃ on GaN, the insulator's conduction edge over the channel's valence edge is 0.13 eV above the median of 3 series of measurements (whose values span 0.8 eV), and the barrier for holes is within 0.1 eV of the median of 2 series of measurements (whose values span 0.8 eV). In the check's Al₀.₆₄Ti₀.₃₆O₁.₆₈ on GaN, the insulator's conduction edge over the channel's valence edge is 1.55 eV above one group's measured value, and the barrier for holes is 0.66 eV above one group's measured value. Nitrogen moves the valence edge, and this design may miss by another amount.", "quench_ps": 13.8, "partly_crystallised": false, "strongest_bragg_peak_of_the_cations": 0.184, "barriers_ev": {"electrons": 1.474, "holes": 0.264}, "r2scan_gap_at_one_k_point_ev": 1.599, "largest_force_left_ev_angstrom": 0.065, "structure_from_learned_potential": {"lattice_angstrom": [[9.567, 5.524, 0.0], [-9.567, 5.524, 0.0], [0.0, 0.0, 47.004]], "sites_fractional": [["Ga", 0.0039, 0.5007, 0.594], ["Ga", 0.1616, 0.8319, 0.5974], ["Ga", 0.0004, 0.9971, 0.597], ["Ga", 0.167, 0.3377, 0.5969], ["Ga", 0.3351, 0.6686, 0.597], ["Ga", 0.3334, 0.1639, 0.5988], ["Ga", 0.5008, 0.4964, 0.5992], ["Ga", 0.6651, 0.8256, 0.5965], ["Ga", 0.4965, 0.9973, 0.5944], ["Ga", 0.6653, 0.3266, 0.5985], ["Ga", 0.8306, 0.6624, 0.5959], ["Ga", 0.8266, 0.1634, 0.5954], ["N", 0.1707, 0.6712, 0.5828], ["N", 0.3284, 0.998, 0.5834], ["N", 0.1673, 0.168, 0.5852], ["N", 0.3364, 0.5017, 0.5843], ["N", 0.4999, 0.8315, 0.5826], ["N", 0.4994, 0.3294, 0.5847], ["N", 0.664, 0.6589, 0.5826], ["N", 0.8337, 0.9972, 0.5837], ["N", 0.6617, 0.1641, 0.582], ["N", 0.8313, 0.4949, 0.5839], ["N", 0.9964, 0.8305, 0.5829], ["N", 0.9979, 0.329, 0.5828], ["Ga", 0.1682, 0.6684, 0.5413], ["Ga", 0.3323, 0.0001, 0.5417], ["Ga", 0.1671, 0.1668, 0.5423], ["Ga", 0.3347, 0.5007, 0.5421], ["Ga", 0.4999, 0.8328, 0.5413], ["Ga", 0.5001, 0.3329, 0.5426], ["Ga", 0.6659, 0.6652, 0.5415], ["Ga", 0.8334, 0.9993, 0.5418], ["Ga", 0.6661, 0.167, 0.541], ["Ga", 0.8322, 0.4989, 0.5418], ["Ga", 0.9996, 0.833, 0.5414], ["Ga", 0.9999, 0.3322, 0.5412], ["N", 0.0, 0.5, 0.5281], ["N", 0.1667, 0.8333, 0.5281], ["N", 0.0, 0.0, 0.5281], ["N", 0.1667, 0.3333, 0.5281], ["N", 0.3333, 0.6667, 0.5281], ["N", 0.3333, 0.1667, 0.5281], ["N", 0.5, 0.5, 0.5281], ["N", 0.6667, 0.8333, 0.5281], ["N", 0.5, 0.0, 0.5281], ["N", 0.6667, 0.3333, 0.5281], ["N", 0.8333, 0.6667, 0.5281], ["N", 0.8333, 0.1667, 0.5281], ["Ga", 0.0, 0.5, 0.4864], ["Ga", 0.1667, 0.8333, 0.4864], ["Ga", 0.0, 0.0, 0.4864], ["Ga", 0.1667, 0.3333, 0.4864], ["Ga", 0.3333, 0.6667, 0.4864], ["Ga", 0.3333, 0.1667, 0.4864], ["Ga", 0.5, 0.5, 0.4864], ["Ga", 0.6667, 0.8333, 0.4864], ["Ga", 0.5, 0.0, 0.4864], ["Ga", 0.6667, 0.3333, 0.4864], ["Ga", 0.8333, 0.6667, 0.4864], ["Ga", 0.8333, 0.1667, 0.4864], ["N", 0.1667, 0.6667, 0.4728], ["N", 0.3333, 1.0, 0.4728], ["N", 0.1667, 0.1667, 0.4728], ["N", 0.3333, 0.5, 0.4728], ["N", 0.5, 0.8333, 0.4728], ["N", 0.5, 0.3333, 0.4728], ["N", 0.6667, 0.6667, 0.4728], ["N", 0.8333, 1.0, 0.4728], ["N", 0.6667, 0.1667, 0.4728], ["N", 0.8333, 0.5, 0.4728], ["N", 0.0, 0.8333, 0.4728], ["N", 1.0, 0.3333, 0.4728], ["Ga", 0.1667, 0.6667, 0.4312], ["Ga", 0.3333, 1.0, 0.4312], ["Ga", 0.1667, 0.1667, 0.4312], ["Ga", 0.3333, 0.5, 0.4312], ["Ga", 0.5, 0.8333, 0.4312], ["Ga", 0.5, 0.3333, 0.4312], ["Ga", 0.6667, 0.6667, 0.4312], ["Ga", 0.8333, 1.0, 0.4312], ["Ga", 0.6667, 0.1667, 0.4312], ["Ga", 0.8333, 0.5, 0.4312], ["Ga", 0.0, 0.8333, 0.4312], ["Ga", 1.0, 0.3333, 0.4312], ["N", 0.0, 0.5, 0.4175], ["N", 0.1667, 0.8333, 0.4175], ["N", 0.0, 0.0, 0.4175], ["N", 0.1667, 0.3333, 0.4175], ["N", 0.3333, 0.6667, 0.4175], ["N", 0.3333, 0.1667, 0.4175], ["N", 0.5, 0.5, 0.4175], ["N", 0.6667, 0.8333, 0.4175], ["N", 0.5, 0.0, 0.4175], ["N", 0.6667, 0.3333, 0.4175], ["N", 0.8333, 0.6667, 0.4175], ["N", 0.8333, 0.1667, 0.4175], ["Ga", 0.0, 0.5, 0.3759], ["Ga", 0.1667, 0.8333, 0.3759], ["Ga", 0.0, 0.0, 0.3759], ["Ga", 0.1667, 0.3333, 0.3759], ["Ga", 0.3333, 0.6667, 0.3759], ["Ga", 0.3333, 0.1667, 0.3759], ["Ga", 0.5, 0.5, 0.3759], ["Ga", 0.6667, 0.8333, 0.3759], ["Ga", 0.5, 0.0, 0.3759], ["Ga", 0.6667, 0.3333, 0.3759], ["Ga", 0.8333, 0.6667, 0.3759], ["Ga", 0.8333, 0.1667, 0.3759], ["N", 0.1667, 0.6667, 0.3623], ["N", 0.3333, 1.0, 0.3623], ["N", 0.1667, 0.1667, 0.3623], ["N", 0.3333, 0.5, 0.3623], ["N", 0.5, 0.8333, 0.3623], ["N", 0.5, 0.3333, 0.3623], ["N", 0.6667, 0.6667, 0.3623], ["N", 0.8333, 1.0, 0.3623], ["N", 0.6667, 0.1667, 0.3623], ["N", 0.8333, 0.5, 0.3623], ["N", 0.0, 0.8333, 0.3623], ["N", 1.0, 0.3333, 0.3623], ["H", 0.3333, 1.0, 0.3406], ["H", 0.1667, 0.1667, 0.3406], ["H", 0.3333, 0.5, 0.3406], ["H", 0.5, 0.8333, 0.3406], ["H", 0.6667, 0.6667, 0.3406], ["H", 0.6667, 0.1667, 0.3406], ["H", 0.8333, 0.5, 0.3406], ["H", 0.0, 0.8333, 0.3406], ["H", 1.0, 0.3333, 0.3406], ["Ga", 0.0033, 0.5014, 0.0029], ["Ga", 0.1703, 0.8354, 0.9994], ["Ga", 0.0025, 0.0034, 0.997], ["Ga", 0.1719, 0.3375, 0.0024], ["Ga", 0.3397, 0.6654, 0.9986], ["Ga", 0.3409, 0.1682, 0.999], ["Ga", 0.5009, 0.4961, 0.0006], ["Ga", 0.6717, 0.8385, 0.9953], ["Ga", 0.5024, 0.0002, 0.0029], ["Ga", 0.6717, 0.334, 0.0023], ["Ga", 0.833, 0.6647, 0.9996], ["Ga", 0.8391, 0.1669, 0.0012], ["N", 0.1733, 0.6699, 0.0131], ["N", 0.3361, 0.0022, 0.0137], ["N", 0.1714, 0.1655, 0.0121], ["N", 0.3376, 0.502, 0.0151], ["N", 0.5047, 0.834, 0.0133], ["N", 0.5026, 0.3301, 0.0147], ["N", 0.6696, 0.6707, 0.0123], ["N", 0.8369, 0.9982, 0.0126], ["N", 0.6705, 0.1661, 0.0147], ["N", 0.8362, 0.5023, 0.0149], ["N", 0.0008, 0.8352, 0.0119], ["N", 0.0021, 0.3335, 0.0149], ["Ga", 0.1688, 0.6679, 0.055], ["Ga", 0.3334, 0.0006, 0.0554], ["Ga", 0.1671, 0.1655, 0.0546], ["Ga", 0.3343, 0.5011, 0.0557], ["Ga", 0.5012, 0.8325, 0.0548], ["Ga", 0.4997, 0.333, 0.0557], ["Ga", 0.6673, 0.6682, 0.0542], ["Ga", 0.8332, 0.9983, 0.0545], ["Ga", 0.6674, 0.1667, 0.0559], ["Ga", 0.8335, 0.5009, 0.056], ["Ga", 0.9998, 0.8338, 0.0543], ["Ga", 1.0, 0.333, 0.0561], ["N", 0.0, 0.5, 0.0689], ["N", 0.1667, 0.8333, 0.0689], ["N", 0.0, 0.0, 0.0689], ["N", 0.1667, 0.3333, 0.0689], ["N", 0.3333, 0.6667, 0.0689], ["N", 0.3333, 0.1667, 0.0689], ["N", 0.5, 0.5, 0.0689], ["N", 0.6667, 0.8333, 0.0689], ["N", 0.5, 0.0, 0.0689], ["N", 0.6667, 0.3333, 0.0689], ["N", 0.8333, 0.6667, 0.0689], ["N", 0.8333, 0.1667, 0.0689], ["Ga", 0.0, 0.5, 0.1105], ["Ga", 0.1667, 0.8333, 0.1105], ["Ga", 0.0, 0.0, 0.1105], ["Ga", 0.1667, 0.3333, 0.1105], ["Ga", 0.3333, 0.6667, 0.1105], ["Ga", 0.3333, 0.1667, 0.1105], ["Ga", 0.5, 0.5, 0.1105], ["Ga", 0.6667, 0.8333, 0.1105], ["Ga", 0.5, 0.0, 0.1105], ["Ga", 0.6667, 0.3333, 0.1105], ["Ga", 0.8333, 0.6667, 0.1105], ["Ga", 0.8333, 0.1667, 0.1105], ["N", 0.1667, 0.6667, 0.1241], ["N", 0.3333, 1.0, 0.1241], ["N", 0.1667, 0.1667, 0.1241], ["N", 0.3333, 0.5, 0.1241], ["N", 0.5, 0.8333, 0.1241], ["N", 0.5, 0.3333, 0.1241], ["N", 0.6667, 0.6667, 0.1241], ["N", 0.8333, 1.0, 0.1241], ["N", 0.6667, 0.1667, 0.1241], ["N", 0.8333, 0.5, 0.1241], ["N", 0.0, 0.8333, 0.1241], ["N", 1.0, 0.3333, 0.1241], ["Ga", 0.1667, 0.6667, 0.1658], ["Ga", 0.3333, 1.0, 0.1658], ["Ga", 0.1667, 0.1667, 0.1658], ["Ga", 0.3333, 0.5, 0.1658], ["Ga", 0.5, 0.8333, 0.1658], ["Ga", 0.5, 0.3333, 0.1658], ["Ga", 0.6667, 0.6667, 0.1658], ["Ga", 0.8333, 1.0, 0.1658], ["Ga", 0.6667, 0.1667, 0.1658], ["Ga", 0.8333, 0.5, 0.1658], ["Ga", 0.0, 0.8333, 0.1658], ["Ga", 1.0, 0.3333, 0.1658], ["N", 0.0, 0.5, 0.1794], ["N", 0.1667, 0.8333, 0.1794], ["N", 0.0, 0.0, 0.1794], ["N", 0.1667, 0.3333, 0.1794], ["N", 0.3333, 0.6667, 0.1794], ["N", 0.3333, 0.1667, 0.1794], ["N", 0.5, 0.5, 0.1794], ["N", 0.6667, 0.8333, 0.1794], ["N", 0.5, 0.0, 0.1794], ["N", 0.6667, 0.3333, 0.1794], ["N", 0.8333, 0.6667, 0.1794], ["N", 0.8333, 0.1667, 0.1794], ["Ga", 0.0, 0.5, 0.221], ["Ga", 0.1667, 0.8333, 0.221], ["Ga", 0.0, 0.0, 0.221], ["Ga", 0.1667, 0.3333, 0.221], ["Ga", 0.3333, 0.6667, 0.221], ["Ga", 0.3333, 0.1667, 0.221], ["Ga", 0.5, 0.5, 0.221], ["Ga", 0.6667, 0.8333, 0.221], ["Ga", 0.5, 0.0, 0.221], ["Ga", 0.6667, 0.3333, 0.221], ["Ga", 0.8333, 0.6667, 0.221], ["Ga", 0.8333, 0.1667, 0.221], ["N", 0.1667, 0.6667, 0.2346], ["N", 0.3333, 1.0, 0.2346], ["N", 0.1667, 0.1667, 0.2346], ["N", 0.3333, 0.5, 0.2346], ["N", 0.5, 0.8333, 0.2346], ["N", 0.5, 0.3333, 0.2346], ["N", 0.6667, 0.6667, 0.2346], ["N", 0.8333, 1.0, 0.2346], ["N", 0.6667, 0.1667, 0.2346], ["N", 0.8333, 0.5, 0.2346], ["N", 0.0, 0.8333, 0.2346], ["N", 1.0, 0.3333, 0.2346], ["H", 0.3333, 1.0, 0.2563], ["H", 0.1667, 0.1667, 0.2563], ["H", 0.3333, 0.5, 0.2563], ["H", 0.5, 0.8333, 0.2563], ["H", 0.6667, 0.6667, 0.2563], ["H", 0.6667, 0.1667, 0.2563], ["H", 0.8333, 0.5, 0.2563], ["H", 0.0, 0.8333, 0.2563], ["H", 1.0, 0.3333, 0.2563], ["Y", 0.4846, 0.9041, 0.7188], ["O", 0.7015, 0.2842, 0.86], ["Al", 0.5334, 0.35, 0.9476], ["O", 0.3212, 0.2449, 0.6928], ["Al", 0.9781, 0.8124, 0.6547], ["N", 0.6911, 0.1542, 0.9121], ["O", 0.8038, 0.2664, 0.6832], ["Al", 0.2693, 0.0174, 0.8124], ["O", 0.8648, 0.0438, 0.7825], ["O", 0.531, 0.4775, 0.8099], ["O", 0.1527, 0.3401, 0.7352], ["O", 0.5885, 0.0764, 0.7517], ["Y", 0.3305, 0.9908, 0.9277], ["Al", 0.6747, 0.1687, 0.9498], ["Y", 0.1666, 0.1959, 0.6612], ["Y", 0.9923, 0.2652, 0.7731], ["Al", 0.1846, 0.3854, 0.8794], ["O", 0.3575, 0.8434, 0.8581], ["Al", 0.8829, 0.6441, 0.7135], ["O", 0.067, 0.2688, 0.907], ["O", 0.2742, 0.6473, 0.7407], ["O", 0.1783, 0.3893, 0.8416], ["Y", 0.9992, 0.8275, 0.9348], ["O", 0.0058, 0.9903, 0.638], ["O", 0.0051, 0.0188, 0.956], ["Y", 0.5151, 0.3218, 0.6678], ["O", 0.4805, 0.975, 0.6342], ["Y", 0.3216, 0.3253, 0.8173], ["O", 0.3711, 0.1858, 0.9565], ["N", 0.7182, 0.4858, 0.6969], ["O", 0.8685, 0.4686, 0.9108], ["Y", 0.8176, 0.002, 0.6586], ["Al", 0.1619, 0.6413, 0.7112], ["Y", 0.8828, 0.4746, 0.6643], ["Y", 0.5691, 0.0282, 0.8731], ["O", 0.5142, 0.4791, 0.6385], ["N", 0.1218, 0.7667, 0.901], ["O", 0.7878, 0.1454, 0.6335], ["Al", 0.6888, 0.7526, 0.8919], ["O", 0.4276, 0.1079, 0.8878], ["Al", 0.2766, 0.7474, 0.8887], ["N", 0.6506, 0.8353, 0.9536], ["O", 0.1732, 0.044, 0.9059], ["Al", 0.5087, 0.8355, 0.6487], ["O", 0.2852, 0.8006, 0.694], ["O", 0.2314, 0.4321, 0.7874], ["N", 0.6101, 0.9541, 0.6787], ["O", 0.8356, 0.5904, 0.791], ["O", 0.2359, 0.6719, 0.8099], ["O", 0.5347, 0.623, 0.9111], ["Y", 0.6427, 0.9371, 0.7802], ["Y", 0.6679, 0.6537, 0.6637], ["O", 0.5378, 0.8283, 0.821], ["Al", 0.1774, 0.5183, 0.6516], ["O", 0.8687, 0.8257, 0.8995], ["O", 0.1659, 0.3455, 0.9638], ["N", 0.6805, 0.3315, 0.9614], ["Al", 0.489, 0.8466, 0.9461], ["Al", 0.4625, 0.113, 0.7695], ["N", 0.1167, 0.8666, 0.7933], ["O", 0.8571, 0.8412, 0.6811], ["N", 0.0997, 0.4852, 0.6875], ["O", 0.4199, 0.8586, 0.9125], ["Al", 0.2868, 0.5018, 0.7511], ["Al", 0.0169, 0.5814, 0.8883], ["Y", 0.9051, 0.8564, 0.7891], ["O", 0.55, 0.2975, 0.7551], ["Y", 0.6383, 0.5438, 0.7651], ["Al", 0.38, 0.8329, 0.8212], ["O", 0.0554, 0.0123, 0.7464], ["Al", 0.5178, 0.6382, 0.9478], ["N", 0.291, 0.1583, 0.786], ["Al", 0.8423, 0.4875, 0.9484], ["Al", 0.6604, 0.144, 0.6603], ["O", 0.8372, 0.6665, 0.636], ["Al", 0.2977, 0.1475, 0.8784], ["Y", 0.8116, 0.4439, 0.8265], ["O", 0.2186, 0.061, 0.8456], ["O", 0.1811, 0.3682, 0.6369], ["Y", 0.6242, 0.6915, 0.8277], ["N", 0.1753, 0.5498, 0.8901], ["N", 0.6452, 0.8033, 0.6357], ["O", 0.8297, 0.7279, 0.7386], ["O", 0.5234, 0.1399, 0.6854], ["N", 0.4295, 0.0062, 0.8043], ["O", 0.5113, 0.0092, 0.9614], ["O", 0.8558, 0.8264, 0.8338], ["Al", 0.1548, 0.4907, 0.8155], ["O", 0.6776, 0.7452, 0.784], ["O", 0.9917, 0.7069, 0.6824], ["Y", 0.8572, 0.9311, 0.7239], ["O", 0.1395, 0.8458, 0.6366], ["O", 0.6698, 0.3052, 0.6384], ["O", 0.4342, 0.4859, 0.7449], ["O", 0.0146, 0.6217, 0.7323], ["O", 0.3291, 0.1553, 0.639], ["O", 0.8475, 0.6433, 0.9595], ["Y", 0.827, 0.0442, 0.9227], ["Y", 0.6957, 0.2726, 0.723], ["N", 0.4996, 0.4799, 0.9613], ["O", 0.1818, 0.8688, 0.9612], ["Y", 0.0537, 0.644, 0.7791], ["O", 0.8165, 0.1543, 0.9623], ["O", 0.993, 0.5001, 0.9633], ["N", 0.9762, 0.4239, 0.8019], ["O", 0.9874, 0.15, 0.6912], ["O", 0.3379, 0.6761, 0.6391], ["O", 0.6449, 0.8699, 0.7367], ["Y", 0.1544, 0.4988, 0.9385], ["Al", 0.1822, 0.9897, 0.7632], ["O", 0.5886, 0.3823, 0.9104], ["Y", 0.3233, 0.2579, 0.7386], ["Y", 0.3208, 0.9639, 0.6642], ["Al", 0.7043, 0.316, 0.8966], ["O", 0.9502, 0.6055, 0.8559], ["O", 0.8925, 0.2837, 0.7358], ["Y", 0.0124, 0.8365, 0.8627], ["Y", 0.1885, 0.2085, 0.9352], ["Al", 0.5126, 0.4709, 0.8913], ["O", 0.6835, 0.908, 0.8867], ["Al", 0.0127, 0.3131, 0.7073], ["N", 0.3614, 0.6665, 0.9581], ["N", 0.3322, 0.334, 0.882], ["O", 0.0392, 0.5157, 0.632], ["O", 0.6394, 0.6029, 0.8684], ["O", 0.3267, 0.0242, 0.7417]]}, "structure_after_r2scan": {"lattice_angstrom": [[9.567, 5.524, 0.0], [-9.567, 5.524, 0.0], [0.0, 0.0, 47.004]], "sites_fractional": [["Ga", 0.0031, 0.5018, 0.5944], ["Ga", 0.1617, 0.8339, 0.5976], ["Ga", 0.9994, 0.9982, 0.597], ["Ga", 0.1664, 0.3389, 0.597], ["Ga", 0.3346, 0.6693, 0.5974], ["Ga", 0.3325, 0.1649, 0.5991], ["Ga", 0.5006, 0.4976, 0.5992], ["Ga", 0.6632, 0.8264, 0.5969], ["Ga", 0.4933, 0.9965, 0.5942], ["Ga", 0.6649, 0.3272, 0.599], ["Ga", 0.83, 0.6639, 0.5961], ["Ga", 0.8264, 0.1653, 0.5961], ["N", 0.1704, 0.6724, 0.5829], ["N", 0.3268, 0.9996, 0.583], ["N", 0.1667, 0.1693, 0.5851], ["N", 0.3359, 0.5025, 0.5842], ["N", 0.4984, 0.8316, 0.5824], ["N", 0.4994, 0.3303, 0.5848], ["N", 0.6638, 0.6605, 0.5827], ["N", 0.8326, 0.9988, 0.5839], ["N", 0.6605, 0.1641, 0.5824], ["N", 0.8306, 0.4959, 0.5841], ["N", 0.996, 0.8317, 0.5828], ["N", 0.9975, 0.3306, 0.5828], ["Ga", 0.1684, 0.6687, 0.5416], ["Ga", 0.3319, 0.0002, 0.5417], ["Ga", 0.1672, 0.1672, 0.5425], ["Ga", 0.3347, 0.5009, 0.5423], ["Ga", 0.4997, 0.8326, 0.5414], ["Ga", 0.5001, 0.333, 0.5428], ["Ga", 0.6659, 0.6654, 0.5417], ["Ga", 0.8332, 0.9996, 0.5421], ["Ga", 0.6659, 0.167, 0.5414], ["Ga", 0.832, 0.499, 0.542], ["Ga", 0.9996, 0.8331, 0.5416], ["Ga", 0.9998, 0.3324, 0.5414], ["N", 0.0, 0.5, 0.5281], ["N", 0.1667, 0.8333, 0.5281], ["N", 0.0, 0.0, 0.5281], ["N", 0.1667, 0.3333, 0.5281], ["N", 0.3333, 0.6667, 0.5281], ["N", 0.3333, 0.1667, 0.5281], ["N", 0.5, 0.5, 0.5281], ["N", 0.6667, 0.8333, 0.5281], ["N", 0.5, 0.0, 0.5281], ["N", 0.6667, 0.3333, 0.5281], ["N", 0.8333, 0.6667, 0.5281], ["N", 0.8333, 0.1667, 0.5281], ["Ga", 0.0, 0.5, 0.4864], ["Ga", 0.1667, 0.8333, 0.4864], ["Ga", 0.0, 0.0, 0.4864], ["Ga", 0.1667, 0.3333, 0.4864], ["Ga", 0.3333, 0.6667, 0.4864], ["Ga", 0.3333, 0.1667, 0.4864], ["Ga", 0.5, 0.5, 0.4864], ["Ga", 0.6667, 0.8333, 0.4864], ["Ga", 0.5, 0.0, 0.4864], ["Ga", 0.6667, 0.3333, 0.4864], ["Ga", 0.8333, 0.6667, 0.4864], ["Ga", 0.8333, 0.1667, 0.4864], ["N", 0.1667, 0.6667, 0.4728], ["N", 0.3333, 1.0, 0.4728], ["N", 0.1667, 0.1667, 0.4728], ["N", 0.3333, 0.5, 0.4728], ["N", 0.5, 0.8333, 0.4728], ["N", 0.5, 0.3333, 0.4728], ["N", 0.6667, 0.6667, 0.4728], ["N", 0.8333, 1.0, 0.4728], ["N", 0.6667, 0.1667, 0.4728], ["N", 0.8333, 0.5, 0.4728], ["N", 0.0, 0.8333, 0.4728], ["N", 1.0, 0.3333, 0.4728], ["Ga", 0.1667, 0.6667, 0.4312], ["Ga", 0.3333, 1.0, 0.4312], ["Ga", 0.1667, 0.1667, 0.4312], ["Ga", 0.3333, 0.5, 0.4312], ["Ga", 0.5, 0.8333, 0.4312], ["Ga", 0.5, 0.3333, 0.4312], ["Ga", 0.6667, 0.6667, 0.4312], ["Ga", 0.8333, 1.0, 0.4312], ["Ga", 0.6667, 0.1667, 0.4312], ["Ga", 0.8333, 0.5, 0.4312], ["Ga", 0.0, 0.8333, 0.4312], ["Ga", 1.0, 0.3333, 0.4312], ["N", 0.0, 0.5, 0.4175], ["N", 0.1667, 0.8333, 0.4175], ["N", 0.0, 0.0, 0.4175], ["N", 0.1667, 0.3333, 0.4175], ["N", 0.3333, 0.6667, 0.4175], ["N", 0.3333, 0.1667, 0.4175], ["N", 0.5, 0.5, 0.4175], ["N", 0.6667, 0.8333, 0.4175], ["N", 0.5, 0.0, 0.4175], ["N", 0.6667, 0.3333, 0.4175], ["N", 0.8333, 0.6667, 0.4175], ["N", 0.8333, 0.1667, 0.4175], ["Ga", 0.0, 0.5, 0.3759], ["Ga", 0.1667, 0.8333, 0.3759], ["Ga", 0.0, 0.0, 0.3759], ["Ga", 0.1667, 0.3333, 0.3759], ["Ga", 0.3333, 0.6667, 0.3759], ["Ga", 0.3333, 0.1667, 0.3759], ["Ga", 0.5, 0.5, 0.3759], ["Ga", 0.6667, 0.8333, 0.3759], ["Ga", 0.5, 0.0, 0.3759], ["Ga", 0.6667, 0.3333, 0.3759], ["Ga", 0.8333, 0.6667, 0.3759], ["Ga", 0.8333, 0.1667, 0.3759], ["N", 0.1667, 0.6667, 0.3623], ["N", 0.3333, 1.0, 0.3623], ["N", 0.1667, 0.1667, 0.3623], ["N", 0.3333, 0.5, 0.3623], ["N", 0.5, 0.8333, 0.3623], ["N", 0.5, 0.3333, 0.3623], ["N", 0.6667, 0.6667, 0.3623], ["N", 0.8333, 1.0, 0.3623], ["N", 0.6667, 0.1667, 0.3623], ["N", 0.8333, 0.5, 0.3623], ["N", 0.0, 0.8333, 0.3623], ["N", 1.0, 0.3333, 0.3623], ["H", 0.3333, 1.0, 0.3406], ["H", 0.1667, 0.1667, 0.3406], ["H", 0.3333, 0.5, 0.3406], ["H", 0.5, 0.8333, 0.3406], ["H", 0.6667, 0.6667, 0.3406], ["H", 0.6667, 0.1667, 0.3406], ["H", 0.8333, 0.5, 0.3406], ["H", 0.0, 0.8333, 0.3406], ["H", 1.0, 0.3333, 0.3406], ["Ga", 0.0013, 0.5016, 0.0028], ["Ga", 0.1682, 0.8362, 0.9992], ["Ga", 0.0009, 0.0036, 0.9969], ["Ga", 0.1705, 0.3384, 0.0012], ["Ga", 0.3389, 0.6669, 0.9989], ["Ga", 0.3389, 0.1685, 0.9985], ["Ga", 0.4993, 0.4961, 0.0007], ["Ga", 0.6697, 0.8386, 0.9951], ["Ga", 0.5007, 0.0006, 0.0026], ["Ga", 0.6697, 0.3341, 0.002], ["Ga", 0.8316, 0.6648, 0.9996], ["Ga", 0.8371, 0.167, 0.0004], ["N", 0.1713, 0.6705, 0.0131], ["N", 0.3347, 0.0027, 0.0135], ["N", 0.1703, 0.1669, 0.0117], ["N", 0.3354, 0.5017, 0.0149], ["N", 0.504, 0.8355, 0.0135], ["N", 0.5009, 0.3298, 0.0146], ["N", 0.6684, 0.671, 0.0124], ["N", 0.8356, 0.9993, 0.0124], ["N", 0.6693, 0.1665, 0.0144], ["N", 0.8345, 0.5022, 0.0149], ["N", 0.9992, 0.8356, 0.012], ["N", 0.0009, 0.3336, 0.0144], ["Ga", 0.1685, 0.6681, 0.0549], ["Ga", 0.3333, 0.0008, 0.0552], ["Ga", 0.167, 0.166, 0.0543], ["Ga", 0.3338, 0.5007, 0.0556], ["Ga", 0.5012, 0.8328, 0.0548], ["Ga", 0.4995, 0.3327, 0.0556], ["Ga", 0.6671, 0.6683, 0.0542], ["Ga", 0.833, 0.9985, 0.0542], ["Ga", 0.6673, 0.1667, 0.0557], ["Ga", 0.8332, 0.5008, 0.0559], ["Ga", 0.9995, 0.8339, 0.0542], ["Ga", 0.9999, 0.3328, 0.0557], ["N", 0.0, 0.5, 0.0689], ["N", 0.1667, 0.8333, 0.0689], ["N", 0.0, 0.0, 0.0689], ["N", 0.1667, 0.3333, 0.0689], ["N", 0.3333, 0.6667, 0.0689], ["N", 0.3333, 0.1667, 0.0689], ["N", 0.5, 0.5, 0.0689], ["N", 0.6667, 0.8333, 0.0689], ["N", 0.5, 0.0, 0.0689], ["N", 0.6667, 0.3333, 0.0689], ["N", 0.8333, 0.6667, 0.0689], ["N", 0.8333, 0.1667, 0.0689], ["Ga", 0.0, 0.5, 0.1105], ["Ga", 0.1667, 0.8333, 0.1105], ["Ga", 0.0, 0.0, 0.1105], ["Ga", 0.1667, 0.3333, 0.1105], ["Ga", 0.3333, 0.6667, 0.1105], ["Ga", 0.3333, 0.1667, 0.1105], ["Ga", 0.5, 0.5, 0.1105], ["Ga", 0.6667, 0.8333, 0.1105], ["Ga", 0.5, 0.0, 0.1105], ["Ga", 0.6667, 0.3333, 0.1105], ["Ga", 0.8333, 0.6667, 0.1105], ["Ga", 0.8333, 0.1667, 0.1105], ["N", 0.1667, 0.6667, 0.1241], ["N", 0.3333, 1.0, 0.1241], ["N", 0.1667, 0.1667, 0.1241], ["N", 0.3333, 0.5, 0.1241], ["N", 0.5, 0.8333, 0.1241], ["N", 0.5, 0.3333, 0.1241], ["N", 0.6667, 0.6667, 0.1241], ["N", 0.8333, 1.0, 0.1241], ["N", 0.6667, 0.1667, 0.1241], ["N", 0.8333, 0.5, 0.1241], ["N", 0.0, 0.8333, 0.1241], ["N", 1.0, 0.3333, 0.1241], ["Ga", 0.1667, 0.6667, 0.1658], ["Ga", 0.3333, 1.0, 0.1658], ["Ga", 0.1667, 0.1667, 0.1658], ["Ga", 0.3333, 0.5, 0.1658], ["Ga", 0.5, 0.8333, 0.1658], ["Ga", 0.5, 0.3333, 0.1658], ["Ga", 0.6667, 0.6667, 0.1658], ["Ga", 0.8333, 1.0, 0.1658], ["Ga", 0.6667, 0.1667, 0.1658], ["Ga", 0.8333, 0.5, 0.1658], ["Ga", 0.0, 0.8333, 0.1658], ["Ga", 1.0, 0.3333, 0.1658], ["N", 0.0, 0.5, 0.1794], ["N", 0.1667, 0.8333, 0.1794], ["N", 0.0, 0.0, 0.1794], ["N", 0.1667, 0.3333, 0.1794], ["N", 0.3333, 0.6667, 0.1794], ["N", 0.3333, 0.1667, 0.1794], ["N", 0.5, 0.5, 0.1794], ["N", 0.6667, 0.8333, 0.1794], ["N", 0.5, 0.0, 0.1794], ["N", 0.6667, 0.3333, 0.1794], ["N", 0.8333, 0.6667, 0.1794], ["N", 0.8333, 0.1667, 0.1794], ["Ga", 0.0, 0.5, 0.221], ["Ga", 0.1667, 0.8333, 0.221], ["Ga", 0.0, 0.0, 0.221], ["Ga", 0.1667, 0.3333, 0.221], ["Ga", 0.3333, 0.6667, 0.221], ["Ga", 0.3333, 0.1667, 0.221], ["Ga", 0.5, 0.5, 0.221], ["Ga", 0.6667, 0.8333, 0.221], ["Ga", 0.5, 0.0, 0.221], ["Ga", 0.6667, 0.3333, 0.221], ["Ga", 0.8333, 0.6667, 0.221], ["Ga", 0.8333, 0.1667, 0.221], ["N", 0.1667, 0.6667, 0.2346], ["N", 0.3333, 1.0, 0.2346], ["N", 0.1667, 0.1667, 0.2346], ["N", 0.3333, 0.5, 0.2346], ["N", 0.5, 0.8333, 0.2346], ["N", 0.5, 0.3333, 0.2346], ["N", 0.6667, 0.6667, 0.2346], ["N", 0.8333, 1.0, 0.2346], ["N", 0.6667, 0.1667, 0.2346], ["N", 0.8333, 0.5, 0.2346], ["N", 0.0, 0.8333, 0.2346], ["N", 1.0, 0.3333, 0.2346], ["H", 0.3333, 1.0, 0.2563], ["H", 0.1667, 0.1667, 0.2563], ["H", 0.3333, 0.5, 0.2563], ["H", 0.5, 0.8333, 0.2563], ["H", 0.6667, 0.6667, 0.2563], ["H", 0.6667, 0.1667, 0.2563], ["H", 0.8333, 0.5, 0.2563], ["H", 0.0, 0.8333, 0.2563], ["H", 1.0, 0.3333, 0.2563], ["Y", 0.494, 0.9339, 0.718], ["O", 0.6951, 0.2875, 0.8594], ["Al", 0.5279, 0.3492, 0.9473], ["O", 0.3187, 0.2454, 0.692], ["Al", 0.9766, 0.8192, 0.6544], ["N", 0.6835, 0.1542, 0.9114], ["O", 0.8142, 0.2813, 0.6848], ["Al", 0.2619, 0.0107, 0.8109], ["O", 0.8703, 0.0299, 0.7738], ["O", 0.521, 0.4738, 0.8089], ["O", 0.1396, 0.3312, 0.7345], ["O", 0.6043, 0.0943, 0.7541], ["Y", 0.324, 0.9868, 0.9269], ["Al", 0.6698, 0.1681, 0.9493], ["Y", 0.1609, 0.1969, 0.6617], ["Y", 0.9829, 0.2619, 0.7722], ["Al", 0.1706, 0.3749, 0.8792], ["O", 0.3536, 0.8358, 0.8579], ["Al", 0.8824, 0.6593, 0.713], ["O", 0.0459, 0.2476, 0.9049], ["O", 0.2389, 0.6282, 0.7444], ["O", 0.1721, 0.38, 0.8416], ["Y", 0.993, 0.8265, 0.9345], ["O", 0.0023, 0.992, 0.6377], ["O", 0.0038, 0.0178, 0.9562], ["Y", 0.5126, 0.3252, 0.6679], ["O", 0.4604, 0.9638, 0.633], ["Y", 0.3134, 0.3153, 0.8157], ["O", 0.3659, 0.1852, 0.9561], ["N", 0.7168, 0.4998, 0.6963], ["O", 0.8601, 0.4677, 0.9106], ["Y", 0.8122, 0.0017, 0.6589], ["Al", 0.1585, 0.6436, 0.7118], ["Y", 0.8867, 0.4891, 0.6649], ["Y", 0.5607, 0.0263, 0.8721], ["O", 0.5161, 0.483, 0.6382], ["N", 0.1174, 0.7618, 0.9014], ["O", 0.7944, 0.1557, 0.6343], ["Al", 0.6785, 0.75, 0.8921], ["O", 0.4171, 0.1035, 0.8868], ["Al", 0.2703, 0.7416, 0.8884], ["N", 0.647, 0.8334, 0.9537], ["O", 0.1616, 0.0356, 0.905], ["Al", 0.505, 0.8401, 0.6486], ["O", 0.2901, 0.8025, 0.6953], ["O", 0.2165, 0.4159, 0.7873], ["N", 0.6092, 0.9678, 0.677], ["O", 0.8319, 0.5904, 0.7892], ["O", 0.2384, 0.6638, 0.8099], ["O", 0.5241, 0.6213, 0.9113], ["Y", 0.6433, 0.9323, 0.7785], ["Y", 0.6666, 0.6573, 0.6643], ["O", 0.5419, 0.8347, 0.8206], ["Al", 0.1757, 0.5204, 0.6518], ["O", 0.8586, 0.8181, 0.899], ["O", 0.1625, 0.3467, 0.9624], ["N", 0.6758, 0.3308, 0.961], ["Al", 0.4877, 0.8474, 0.9457], ["Al", 0.4647, 0.1175, 0.7705], ["N", 0.1157, 0.8591, 0.7902], ["O", 0.8554, 0.845, 0.6812], ["N", 0.1009, 0.491, 0.6875], ["O", 0.4136, 0.8546, 0.9123], ["Al", 0.2692, 0.4907, 0.7514], ["Al", 0.01, 0.5783, 0.8882], ["Y", 0.8979, 0.8306, 0.7879], ["O", 0.547, 0.3022, 0.7553], ["Y", 0.6243, 0.5391, 0.7642], ["Al", 0.379, 0.8297, 0.8209], ["O", 0.0881, 0.0244, 0.7381], ["Al", 0.5146, 0.6383, 0.9482], ["N", 0.2901, 0.1504, 0.7841], ["Al", 0.8382, 0.487, 0.9481], ["Al", 0.6716, 0.1593, 0.6619], ["O", 0.8371, 0.6706, 0.636], ["Al", 0.287, 0.1427, 0.8778], ["Y", 0.8091, 0.4482, 0.8258], ["O", 0.2118, 0.0609, 0.8441], ["O", 0.1778, 0.369, 0.6368], ["Y", 0.6167, 0.6885, 0.8272], ["N", 0.1657, 0.5418, 0.8901], ["N", 0.6412, 0.8059, 0.6359], ["O", 0.8314, 0.7411, 0.7389], ["O", 0.5309, 0.1514, 0.6869], ["N", 0.4237, 0.0017, 0.8045], ["O", 0.5078, 0.0088, 0.9611], ["O", 0.8504, 0.817, 0.8327], ["Al", 0.1476, 0.4818, 0.8157], ["O", 0.6682, 0.74, 0.7835], ["O", 0.996, 0.7193, 0.6822], ["Y", 0.868, 0.9488, 0.7254], ["O", 0.1389, 0.8506, 0.6365], ["O", 0.671, 0.3086, 0.6391], ["O", 0.419, 0.4807, 0.7451], ["O", 0.0067, 0.6262, 0.7309], ["O", 0.3281, 0.1583, 0.639], ["O", 0.8452, 0.643, 0.9597], ["Y", 0.8263, 0.0535, 0.9203], ["Y", 0.6977, 0.2902, 0.7246], ["N", 0.4983, 0.4809, 0.9615], ["O", 0.1762, 0.8685, 0.961], ["Y", 0.0596, 0.6378, 0.7772], ["O", 0.8125, 0.1549, 0.9616], ["O", 0.9884, 0.4988, 0.9633], ["N", 0.9698, 0.4195, 0.8024], ["O", 0.9793, 0.1531, 0.6909], ["O", 0.3365, 0.675, 0.639], ["O", 0.6388, 0.8749, 0.7348], ["Y", 0.1556, 0.508, 0.9388], ["Al", 0.1882, 0.9814, 0.76], ["O", 0.58, 0.3803, 0.9101], ["Y", 0.3053, 0.2493, 0.7377], ["Y", 0.3167, 0.9646, 0.6648], ["Al", 0.6966, 0.3164, 0.8959], ["O", 0.9445, 0.6059, 0.8561], ["O", 0.892, 0.2997, 0.7364], ["Y", 0.0044, 0.8343, 0.8633], ["Y", 0.1808, 0.2047, 0.9341], ["Al", 0.501, 0.4679, 0.8916], ["O", 0.6785, 0.9079, 0.8862], ["Al", 0.997, 0.3158, 0.7058], ["N", 0.3601, 0.6689, 0.9586], ["N", 0.319, 0.3277, 0.8844], ["O", 0.0376, 0.519, 0.6322], ["O", 0.6251, 0.5999, 0.8684], ["O", 0.3419, 0.0171, 0.7414]]}, "definitions": "The barrier for holes is the channel's valence edge less the insulator's, and that for electrons is the insulator's conduction edge less the channel's. By our own rule, the glass's valence edge passes over one filled level for every 20 anions, which in oxides usually puts it 0.2 to 0.7 eV under the highest, and with nitrogen can put it further. Its conduction edge passes over up to as many empty levels that are spread over fewer than ten atoms.", "run_times": ["r²SCAN and HSE06 on the channel's crystal (4 atoms): 11 s on 16 vCPUs (Intel Xeon).", "melt, quench and vibrations of the glass with PET-MAD, 6 runs (109 atoms): 2,263 to 2,664 s each on 4 vCPUs (AMD EPYC).", "r²SCAN relaxation of the glass in the DFT code, 6 runs (109 atoms): 154 to 628 s each on 16 vCPUs (AMD EPYC, Intel Xeon).", "levels of the glass in the DFT code, once with HSE06 and twice with dielectric-dependent PBE0, 6 runs (109 atoms): 159 to 283 s each on 16 vCPUs (AMD EPYC).", "melt and quench of the insulator on the channel with PET-MAD, 10 runs (294 atoms): 724 to 4,471 s each on 16 vCPUs (AMD EPYC, Intel Xeon).", "r²SCAN relaxation of the stack in the DFT code, 10 runs (384 atoms): 407 to 1,516 s each on 16 vCPUs (AMD EPYC, Intel Xeon)."]}